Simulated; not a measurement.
{"formula": "Ge(SO3)2", "space_group": "P2_1/c", "property": "point defect", "of": {"defect": "interstitial O"}, "method": {"name": "HSE06 supercell at one k-point, with the atoms held where r²SCAN left them after a search in PBEsol, and corrected for its size", "program": "VASP 6.6.1, with our DFT code for the band gap and the permittivities, and pydefect 0.10.1 for the correction"}, "notes": ["Charges from 0 to −2 were calculated, in a supercell of 72 atoms whose images lie 9.8 Å apart. There, at one mean-value k-point, away from Γ, VASP relaxed nine defect structures with PBEsol, and then, with r²SCAN, the best at each charge that the defect held. A relaxation stops, often at its first step in the second functional, once it is predicted to gain under 4 meV more in the first or 8 meV in the second, and that gain is counted. One that runs out of steps may have up to 50 meV left. The size correction (after Kumagai and Oba) uses a static permittivity of 6.0 to 8.7 by axis.", "Only its likeliest places were calculated, so a lower one may have been missed. Only the nearest neighbours are listed, so longer bonds may be left out.", "The remaining notes are on the crystal's structure and ground state.", "The gap in r²SCAN is typically 20 to 30% too narrow, by our tests."], "caution": "Some of these results are doubtful; see the notes after them.", "structure": {"cell": {"a": 4.907, "b": 6.643, "c": 8.67, "beta": 123.88}, "sites": [["Ge", "2a", 0, 0, 0], ["S", "4e", 0.32, 0.1866, 0.8086], ["O", "4e", 0.206, 0.0934, 0.2457], ["O", "4e", 0.2771, 0.1717, 0.9733], ["O", "4e", 0.3035, 0.7152, 0.5857]], "relaxed_in": "r²SCAN", "starting_structure": "a guess, made by putting other elements into another crystal's structure, and relaxing or resizing it with learned potentials"}, "values": {"host_band_gap_eV": 5.07, "stable_charges": [0], "further_charges_may_be_stable": true, "transition_levels": []}, "ground_state": {"method": "r²SCAN", "program": "our DFT code", "energy_above_hull_meV_per_atom": 32, "magnetic_order": "none"}, "notes_on_the_results": {"notes": ["VASP then ran HSE06 on three of the defect's structures and on the perfect cell, with the atoms held. Those are the states that were stable in r²SCAN or might become so, and the hybrid hasn't tested any other charge. The valence-band top is the perfect cell's highest level, moved by r²SCAN's step from its k-point to the true top, and the gap of 5.1 eV is HSE06's by our DFT code.", "The defect is neutral at every Fermi level, with no level found in the gap. No positive state was found to be stable in the gap. No negative state was found to be stable in the gap (though the crossing (0/−2) lies only 0.31 eV inside the conduction band).", "Counting from the valence-band top, the study from r²SCAN's energies, in the same gap, has no level in the gap.", "At a charge of 0, it has 1 S at 1.40 Å.", "At a charge of 0, HSE06 leaves a force of 0.8 eV/Å, net of any in the perfect cell, on an atom, so that state might gain up to some tenths of an eV by relaxing.", "No run was made at a positive charge, since the search stops where PBEsol shows no level of the defect's own for more holes, so such a state isn't ruled out.", "HSE06 often makes so wide a gap too narrow, by a few tenths of an eV or, in the widest, by over 2 eV, so levels may lie further from one edge or both than is given, and one just inside the true gap may be missed."], "on_the_method": {"known_error": "This sort of defect wasn't checked systematically, but donors' levels deeper than 0.1 eV were 0.3 eV from measured ones on average, and anion vacancies' 0.5 eV."}}, "run_times": {"this_property": ["Our DFT code, r²SCAN single point (18 atoms, 48 k-points): 13 s on 4 vCPUs (Intel Xeon).", "Our DFT code, HSE06 single point with band energies (18 atoms, 24 k-points, bands at 1 k-point): 39 s on 16 vCPUs (AMD EPYC).", "Our DFT code, r²SCAN single point with band energies (18 atoms, 72 k-points, bands at 4 k-points): 13 s on 4 vCPUs (AMD EPYC).", "Our DFT code, r²SCAN DFPT Γ-point phonons, permittivity and Born charges with their ground state (18 atoms, 48 k-points, further k-points of its own for the field's response): 35 s on 16 vCPUs (AMD EPYC).", "pydefect, finite-size charge corrections, 13 runs: 2 to 6 s each on 4 vCPUs, summing to 45 s.", "Its runs, timed or not, include those on the perfect crystal, and the semilocal search for the defect's structures."]}}